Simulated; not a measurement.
{"formula": "Cu5F8", "space_group": "C2/m", "property": "relaxed structure and formation energy", "method": {"name": "r²SCAN+U (U = 3 eV on Cu)", "program": "dft", "known_error": "On oxides, oxysalts and halides of mono- and divalent Cu in our tests, each left out of the fit of its elements' energies, it missed measured formation enthalpies by 0.02 eV per atom on average. Its competing phases and elements may have used one too. Put on one zero, their energies agreed within 0.13 meV per atom in nine of ten, but about one magnetic run in fifty ended in another state."}, "notes": ["DFT took every step of the relaxation. No distortion of lower symmetry was looked for, except any that an order of spins or orbitals brings, so the crystal may be unstable against one.", "The hull is built from a list of measured and predicted phases of these elements, in the same method. Most of those were relaxed by a learned potential and then loosely by DFT, which in a few left the potential's cell as it was.", "The energies of the metals with a U, and of O₂, F₂ and Cl₂, each have a shift that is fitted to measured formation enthalpies.", "A label such as Cu1 counts that element's sites, in the structure's order.", "The formation energy is relative to Cu's fitted energy and F₂'s fitted energy.", "Our list of phases has no other structure of this formula, so none was compared.", "Its gap is called direct or indirect in the zone of the magnetic cell, which is twice as large as the crystal's primitive cell and folds its bands.", "In our tests on five chlorides and bromides, the gap in r²SCAN with a U was up to 1.5 eV too narrow. We have tested no fluoride, whose gap may be several eV too narrow.", "r²SCAN+U can choose the wrong magnetic order, or give one to a crystal that really has none."], "caution": "Some of these results are doubtful; see the notes after them.", "structure": {"cell": {"a": 9.025, "b": 6.008, "c": 7.149, "beta": 126.73}, "sites": [["Cu", "2a", 0, 0, 0], ["Cu", "4h", 0, 0.2516, 0.5], ["Cu", "4i", 0.3464, 0, -0.0264], ["F", "4i", 0.1731, 0, 0.6206], ["F", "4i", 0.3273, 0, 0.3514], ["F", "8j", 0.0431, 0.2183, 0.8441]], "relaxed_in": "r²SCAN+U (U = 3 eV on Cu)", "before_relaxation": {"source": "a calculated one from the Alexandria database", "space_group": "C2/m", "cell": {"a": 9.741, "b": 6.315, "c": 7.357, "beta": 130.08}, "sites": [["Cu", "2a", 0, 0, 0], ["Cu", "4h", 0, 0.2433, 0.5], ["Cu", "4i", 0.3141, 0, 0.0088], ["F", "4i", 0.1811, 0, 0.661], ["F", "4i", 0.3386, 0, 0.3112], ["F", "8j", 0.0533, 0.2187, 0.8634]]}}, "values": {"formation_energy_eV_per_atom": -1.624, "energy_above_hull_meV_per_atom": 109, "band_gap_eV": 0.73, "gap_is_direct": true, "least_direct_gap_eV": 0.73, "density_g_per_cm3": 5.02, "volume_Å3_per_atom": 11.95, "magnetic_order": "antiferromagnetic", "kind_of_order_is_decided_in_this_method": false, "net_moment_μB_per_formula_unit": 0.0, "dimensions_of_bonding": 3, "is_polar": false, "nearest_neighbours_Å": {"Cu–F": 1.91}, "neighbours": {"Cu1": "6 F (4 at 1.91 and 2 at 2.48 Å)", "Cu2": "6 F (2 at 1.95, 2 at 1.96 and 2 at 2.26 Å) [CuF₆ octahedron, uneven bonds, angles 79 to 103°]", "Cu3": "5 F (2 at 2.00, 1 at 2.02 and 2 at 2.65 Å) and 1 Cu at 2.56 Å [1 more F at 2.81 Å]", "F1": "3 Cu (2 at 1.96 and 1 at 2.02 Å)", "F2": "3 Cu (2 at 1.95 and 1 at 2.48 Å, the nearest two 100° apart)", "F3": "4 Cu (2 at 1.91 to 2.00, 1 at 2.26 and 1 at 2.65 Å, the nearest two 113° apart)"}, "lowest_mixture_of_other_formulas": [{"formula": "CuF2", "space_group": "P2_1/c", "share_of_atoms": 0.923, "formation_energy_eV_per_atom": -1.878, "structure_is_from": "the Materials Project"}, {"formula": "Cu", "share_of_atoms": 0.077}], "energy_above_that_mixture_meV_per_atom": 109, "lower_form_from_a_second_start": {"space_group": "P-1", "cell": {"a": 5.36, "b": 5.712, "c": 6.116, "alpha": 104.17, "beta": 109.03, "gamma": 106.65}, "sites": [["Cu", "1a", 0, 0, 0], ["Cu", "2i", 0.2776, 0.0045, 0.5387], ["Cu", "2i", 0.2822, 0.5693, 0.8038], ["F", "2i", 0.0233, 0.7238, 0.2244], ["F", "2i", 0.04, 0.7587, 0.7413], ["F", "2i", 0.4115, 0.1507, 0.1886], ["F", "2i", 0.4917, 0.3481, 0.7929]]}}, "notes_on_the_results": {"notes": ["The crystal's relaxation moved far from the starting structure.", "Through its 6 F, Cu1 shares edges with 2 Cu, and corners with 12 Cu (Cu–F–Cu 113 to 137°). Through its 6 F, Cu2 shares edges with 4 Cu, and corners with 6 Cu (Cu–F–Cu 109 to 137°). Through its 5 F, Cu3 shares edges with 5 Cu, and corners with 4 Cu (Cu–F–Cu 109 to 113°).", "Started from a learned potential's guess instead, DFT relaxes the crystal into another form, with space group P-1 and 12.10 Å³ per atom, which is 11 meV per atom lower, and which the energy above the hull doesn't count. That form is antiferromagnetic, with moments of up to 0.79 μB within atomic spheres.", "Neighbours in that form: Cu1 has 6 F (2 at 1.92, 2 at 1.94 and 2 at 2.33 Å) [CuF₆ octahedron, uneven bonds, angles 82 to 98°]. Cu2 has 5 F (2 at 1.91 and 3 at 2.45 to 2.71 Å, the nearest two 162° apart) and 2 Cu at 2.59 and 2.84 Å [1 more F at 2.87 Å]. Cu3 has 5 F (4 at 1.90 to 1.92 and 1 at 2.22 Å) [distorted CuF₅ square pyramid]. F1 has 3 Cu (1 at 1.90, 1 at 1.91 and 1 at 2.33 Å, the nearest two 121° apart). F2 has 3 Cu (1 at 1.92, 1 at 1.94 and 1 at 2.45 Å, the nearest two 124° apart). F3 has 4 Cu (2 at 1.91 to 1.92 and 2 at 2.47 to 2.71 Å, the nearest two 133° apart). F4 has 3 Cu (1 at 1.91, 1 at 1.92 and 1 at 2.22 Å, the nearest two 115° apart).", "The other values and the later notes are of the crystal, and not of that form.", "The lowest calculated mixture of competing phases rests on the fitted energy of Cu, with which that metal's compounds are usually off by 0.1 eV for each of its atoms, and seldom by over 0.3. Alloys and other metal-rich compounds of Cu are left out in r²SCAN+U, and one of them might lower the mixture.", "The magnetic order is undecided, since the lowest states are too close to rank with confidence.", "The gap depends on the order: in r²SCAN+U and on the same k-points, another state, with a net moment of 3.0 μB per formula unit, has a gap that is 0.13 eV narrower.", "Occupations of the d shells' natural orbitals, out of 1 for each spin, with U = 3 eV on Cu: Cu1, majority 1.00 × 3, 0.99 × 2 and minority 1.00 × 3, 0.98, 0.26; Cu2, majority 1.00 × 3, 0.99 × 2 and minority 1.00 × 3, 0.99, 0.23; Cu3, 1.00 × 3, 0.98, 0.97 in both spins.", "The electrons with a U may settle in several states, and this is the lowest that a search found in this cell."]}, "run_times": {"relaxation_and_ground_state": ["The learned potential PET-MAD, first guess at the structure, which DFT may not use (13 atoms): 13 s on 4 vCPUs (Intel Xeon).", "r²SCAN+U single point, 13 runs (13 atoms): from 6 s (120 k-points, light settings) to 19 s (120 k-points, spin-polarised, light settings) on 4 vCPUs (AMD EPYC), summing to 2.4 min.", "r²SCAN+U single point, 98 runs (spin-polarised): from 8 s (13 atoms, 180 k-points, light settings) to 3.7 min (26 atoms, 288 k-points) on 16 vCPUs (AMD EPYC), summing to 40 min.", "r²SCAN+U search for the lowest filling of the orbitals, 6 runs (spin-polarised, light settings): from 17 s (13 atoms, 18 k-points) to 96 s (26 atoms, 12 k-points) on 4 vCPUs (AMD EPYC), summing to 5.5 min.", "r²SCAN+U relaxation, 16 runs (spin-polarised): from 9 s (13 atoms, 60 k-points, 2 steps) to 1.9 min (26 atoms, 147 k-points, 13 steps) on 16 vCPUs (AMD EPYC), summing to 12 min.", "r²SCAN+U single point with band energies, 2 runs (26 atoms, 126 k-points, spin-polarised): 48 s (bands at 44 k-points) and 1.8 min (bands at 235 k-points) on 16 vCPUs (AMD EPYC).", "Together these used 15 vCPU-hours."]}}